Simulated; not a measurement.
{"series": "the passivants of one O vacancy (at O96, a vacancy of O) in a stack of amorphous HfO₂ on amorphous InGaZn₄O₇, by the passivant", "what_changes": "the passivant", "about": "These values are gathered from the members' own records, and the series may have further members that aren't given here. A pair of members is compared in the methods that have both. The methods disagree on it if two put it in opposite orders, each by more than any stated margin, and it's otherwise too close to tell if one is within that margin. Signs are counted likewise. A percentage is null where the mean size is within the margin. Agreement between methods doesn't show that they're right.", "quantities": [{"quantity": "the binding energy against the free atoms or radicals, in eV, with the Fermi level at mid-gap in amorphous InGaZn₄O₇", "methods_and_checks": ["Plane-wave PAW DFT, with waves that fade out about a cutoff of 510 eV and end at 561, the one k-point (¼, ¼, ¼) and 0.01 eV of Gaussian smearing. The meta-GGA r²SCAN and the screened hybrid HSE06 each relaxed all the atoms, at a fixed lattice. The learned potential PET-MAD proposed the forms. Each defect is in its lowest held charge, and a group such as OH is whole unless a note says otherwise. A layer's band edges are calculated apart, in the same functional on a k-mesh, and lined up by the potential at its inner atoms. They are the bulk material's, and lack a thin layer's confinement, though a monolayer's are those of the lone sheet. A crystal's have r²SCAN's shift from spin–orbit coupling, which nothing else has, and a glass's lie in the tails of its bands. Against 10 measured activation energies of H₂'s reaction with dangling bonds and of the H's loss, with zero-point terms, HSE06 was 0.35 eV off on average (16% of their size). That missed our marks, but beat predicting no change between like cases. The others' mean misses were: HISS 0.36 eV (17%), r²SCAN 0.39 eV (18%). At the Si and Ge of a channel, its barriers counted from H₂ in the gas were on average 0.33 eV too low (21%), and its energies to free an H atom 0.48 eV too high (18%). Some of the measured barriers count from H₂ dissolved in the oxide, which could move that first error by 0.1 eV (6%) either way. Those are all in Si, SiGe, SiC or SiO₂, and no other material's, passivant's or step's energy was checked. r²SCAN's anharmonic X–H stretches were on average 2.6% from 12 measured ones, some of them on free surfaces. That failed our check, as it did no better between like cases than predicting no change. Against 10 measured levels of dangling bonds at Si and SiC under SiO₂, HSE06 was 0.58 eV off on average (28% of the gap). That failed our check, as it did no better between like cases than predicting no change. On Si its +1/0 levels were on average 0.31 eV too low (28%), and its 0/−1 levels 0.13 eV too high (12%). On SiC those of a C adatom over a second-layer C, which may not be the measured centre, were 2.01 eV too high (62%). Against 46 measured levels of main-group defects in bulk crystals, placed in the middle of such stacks' channels, HSE06 gave a value for 43, and was 0.13 eV off on average (7% of the gap). That missed our marks, but beat predicting no change between like cases. Against 24 measured levels of transition metals placed likewise, HSE06 was 0.18 eV off on average (13% of the gap). That passed our check. Against 9 measured levels in insulators, which are less surely assigned, HSE06 gave a value for 7, and was 0.54 eV off on average (8% of the insulator's calculated gap), mostly too low. That missed our marks, but beat predicting no change between like cases. Against 36 measured valence offsets at insulators, HSE06 was 0.73 eV off on average (36% of their size), mostly too low. That missed our marks, but beat predicting no change between like cases. HSE06's isotropic hyperfine couplings were a median of 22% from 9 measured ones. That missed our marks, but beat predicting no change between like cases."], "members": [{"member": "2 H", "note": "At mid-gap HSE06 has the charge +2 when bare, and +4 with the passivant. In HSE06's charge +4 the passivant has left the vacancy's neighbours, and bonds only to O185 and O112. The vacancy has itself moved or spread, so that charge's energies and levels include a rearrangement, which the bare defect's may lack. Bare: In HSE06's charge +2 every held start rebonded, so that the defect left the site at which it was made, or spread into the glass. A level to a charge that stayed includes that rearrangement, which needn't be undone when the carrier returns. With the passivant: In HSE06's charge +4 every held start rebonded, so that the defect left the site at which it was made, or spread into the glass. A level to a charge that stayed includes that rearrangement, which needn't be undone when the carrier returns.", "HSE06": 7.86, "HISS": 8.08, "r²SCAN": 7.31}, {"member": "F", "note": "At mid-gap HSE06 has the charge +2 when bare, and +1 with the passivant. Bare: In HSE06's charge +2 every held start rebonded, so that the defect left the site at which it was made, or spread into the glass. A level to a charge that stayed includes that rearrangement, which needn't be undone when the carrier returns.", "HSE06": 2.7, "HISS": 2.71, "r²SCAN": 3.4}, {"member": "H", "note": "At mid-gap HSE06 has the charge +2 when bare, and +3 with the passivant. In HSE06's charge +3 the passivant has left the vacancy's neighbours, and bonds only to O262. The vacancy has itself moved or spread, so that charge's energies and levels include a rearrangement, which the bare defect's may lack. Bare: In HSE06's charge +2 every held start rebonded, so that the defect left the site at which it was made, or spread into the glass. A level to a charge that stayed includes that rearrangement, which needn't be undone when the carrier returns. With the passivant: In HSE06's charge +3 every held start rebonded, so that the defect left the site at which it was made, or spread into the glass. A level to a charge that stayed includes that rearrangement, which needn't be undone when the carrier returns. With the passivant: In charge +3 the atoms ended in different forms in HSE06 and r²SCAN, so part of their difference is one of structure.", "HSE06": 4.67, "HISS": 4.9, "r²SCAN": 4.14}], "agreement": {"margin": 0.05, "all methods": {"on_each_member's_sign": {"agree": 3, "disagree": 0}, "on_each_pair's_order": {"agree": 3, "disagree": 0}}, "HISS against HSE06": {"on_each_member's_sign": {"agree": 3, "disagree": 0}, "on_each_pair's_order": {"agree": 3, "disagree": 0}, "mean_difference": 0.153, "mean_absolute_difference_as_percent_of_the_mean_size": 3.0, "mean_absolute_difference_in_changes_between_members_as_percent_of_their_mean_size": 4.3}, "r²SCAN against HSE06": {"on_each_member's_sign": {"agree": 3, "disagree": 0}, "on_each_pair's_order": {"agree": 3, "disagree": 0}, "mean_difference": -0.127, "mean_absolute_difference_as_percent_of_the_mean_size": 11.7, "mean_absolute_difference_in_changes_between_members_as_percent_of_their_mean_size": 24.2}}}, {"quantity": "the energy that passivation takes up, in eV, with atoms exchanged with their elements and the Fermi level at mid-gap in amorphous InGaZn₄O₇"}]}